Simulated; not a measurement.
{"formula": "Rb2MnF4", "space_group": "I4/mmm", "property": "refractive index and optical absorption", "method": {"name": "r²SCAN+U by independent particles, moved to HSE06's gap, without excitons, local fields, phonons or spin–orbit coupling", "program": "dft", "known_error": "We have no test on magnets, and in our tests on 54 other crystals with direct gaps over 1.2 eV, it missed the refractive index measured below the gap by 3% on average."}, "notes": ["In a magnet one shift for all transitions is crude, and those within an ion's own shell, which colour many such crystals, are missing.", "The onsets share the error of HSE06's gap. We have no test on such salts of divalent manganese, and in our tests on ten ionic halides without moments, to which it gave 4 to 6 eV, HSE06 was 1.1 to 2.6 eV narrower than the measured band gap.", "The remaining notes are on the crystal's structure and ground state.", "In our tests on five chlorides and bromides, the gap in r²SCAN with a U was up to 1.5 eV too narrow. We have tested no fluoride, whose gap may be several eV too narrow.", "r²SCAN+U can choose the wrong magnetic order, or give one to a crystal that really has none."], "values": {"refractive_index_at_long_wavelengths": 1.47, "electronic_permittivity": 2.16, "refractive_index_at_589_nm": 1.48, "birefringence_at_long_wavelengths": 0.001, "birefringence_at_589_nm": 0.001, "abbe_number": 81, "onset_of_direct_absorption_at_1_per_μm_eV": 6.63, "onset_above_band_gap_eV": 1.69, "onset_of_direct_absorption_at_10_per_μm_eV": 7.75, "direct_absorption_at_589_nm_per_μm": 0, "efficiency_of_an_ideal_solar_cell_0.5_μm_thick_by_direct_absorption_percent": 0.0}, "structure": {"cell": {"a": 4.235, "c": 13.855}, "sites": [["Rb", "4e", 0, 0, 0.3534], ["Mn", "2a", 0, 0, 0], ["F", "4c", 0, 0.5, 0], ["F", "4e", 0, 0, 0.1526]], "relaxed_in": "r²SCAN+U (U = 1.7 eV on Mn)", "starting_structure": "a calculated one from the Materials Project"}, "ground_state": {"method": "r²SCAN+U", "program": "dft", "energy_above_hull_meV_per_atom": 0, "magnetic_order": "antiferromagnetic"}, "notes_on_the_results": {"notes": ["Every transition is moved up by 1.02 eV, which makes the least direct gap 5.03 eV, as in HSE06. The band gap in HSE06 is 4.94 eV, and without phonons nothing is absorbed between the two.", "The transition across r²SCAN+U's least direct gap is forbidden or nearly so: its Kane energy 2|p|²/m is under 0.01 eV. The first transition at that point whose mean Kane energy is 1 eV or more lies 2.95 eV higher.", "Direct absorption that is under 1 per μm, but can still matter in a thick piece, begins at the least direct gap of 5.03 eV.", "Some polarisation reaches 1 per μm at 6.20 eV, and at 6.83 eV all of them do, a spread of 0.63 eV. By axis, it is first reached at 6.82 eV across c and 6.20 eV along c. In between, the strongest absorption falls back to 1.5 per μm, at 6.82 eV.", "Up to 12 eV, the mean ε₂, smoothed by 0.1 eV, has peaks of 0.59 at 7.9 eV, 1.4 at 9.9 eV and 1.3 at 11.0 eV."]}, "run_times": {"this_property": ["HSE06 single point with band energies (14 atoms, 24 k-points, bands at 3 k-points, spin-polarised): 27 s on 16 vCPUs (Intel Xeon).", "r²SCAN+U single point with independent-particle optics (14 atoms, 200 k-points, 100-point k-mesh for the optics, 121 bands, k·p interpolation between the k-points, spin-polarised): 29 s on 16 vCPUs (AMD EPYC).", "r²SCAN+U single point with independent-particle optics (14 atoms, 200 k-points, 1 k-point for the optics, 38 empty bands, spin-polarised): 17 s on 16 vCPUs (AMD EPYC).", "Together these used 19 vCPU-minutes."]}}